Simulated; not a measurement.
{"formula": "FeCoAs", "space_group": "P-62m", "property": "band gap", "method": {"name": "HSE06, without phonons or spin–orbit coupling", "program": "dft", "known_error": "In our tests HSE06 closed several narrow gaps, of up to 0.3 eV, and an optical one of 0.75 eV. A zero can also be false where the real crystal has a lower symmetry."}, "notes": ["The run keeps the crystal's symmetry, so it could miss a gap that needs orbitals or charges to order.", "The remaining notes are on the crystal's structure and ground state.", "r²SCAN puts the magnetic metals Cr, Fe and Co too low in energy beside many of their compounds, so one that has been made can seem unstable, most of all where that element is among its competing phases.", "r²SCAN can give a metal moments that are too large, or that the real one lacks, and can choose the wrong order."], "values": {"band_gap_eV": 0.0}, "structure": {"cell": {"a": 6.006, "c": 3.59}, "sites": [["Fe", "3f", 0.4054, 0, 0], ["Co", "3g", 0.7468, 0, 0.5], ["As", "1a", 0, 0, 0], ["As", "2d", "1/3", "2/3", 0.5]], "relaxed_in": "r²SCAN", "starting_structure": "a calculated one from the Open Quantum Materials Database"}, "ground_state": {"method": "r²SCAN", "program": "dft", "energy_above_hull_meV_per_atom": 201, "band_gap_eV": 0.0, "magnetic_order": "antiferromagnetic"}, "notes_on_the_results": {"notes": ["The bands touch, cross or nearly do, so any gap is under 0.05 eV.", "The band edges aren't followed once the gap has closed, so how far the bands overlap or have crossed is unknown."]}, "run_times": {"this_property": ["HSE06 single point with band energies (18 atoms, 100 k-points, bands at 5 k-points, spin-polarised): 2.5 min on 32 vCPUs (AMD EPYC).", "HSE06 single point (18 atoms, 100 k-points, spin-polarised): 5.0 min on 16 vCPUs (AMD EPYC).", "Together these used 2.7 vCPU-hours."]}}